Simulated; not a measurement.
{"what": "The passage of one Al atom through monolayer h-BN with a four-atom hole (one B and its three neighbours).", "series": ["Metals through monolayer h-BN with a four-atom hole (one B and its three neighbours) (the metal changes)", "Al through openings in monolayer h-BN (the opening changes)"], "method": "Plane-wave PAW DFT in our DFT code, with a smooth cutoff about 510 eV, Gaussian smearing of 0.01 eV, a dipole correction and a search for lower electronic states at each minimum and top. Structures, and every value that names no other method, are from r²SCAN+rVV10 on Γ alone, at its own lattice constant. The values of HSE06+rVV10, rev-vdW-DF2, RPBE are single points at those structures, and not their own minima or saddles. HSE06's rVV10 has our DFT code's own fitted damping. RPBE has no dispersion. VASP 6.6.1 repeated r²SCAN+rVV10's single points with its own PAW datasets, at 600 eV. The periodic cell is neutral, with one guest, and the sheet free-standing, with no substrate, metal film or field. Energies are static, with no zero-point or thermal terms, and with collinear spin and no spin–orbit coupling.", "search": "The learned potential PET-MAD-S 1.6 proposed the structures: it dropped the atom on up to ten spots of each face (or of one, where they're alike) and put it at 16 random places in the sheet, all within 3.1 Å of the defect's middle, and relaxed 2 ways through, of which 1 had its minima relaxed in DFT. The minima and tops given here were then relaxed in r²SCAN+rVV10, with every atom free and the cell fixed, the tops by a climbing elastic band. The atom was also dropped into the widest channel in r²SCAN+rVV10 itself. The path is the lowest over all those hops, which may be joined through copies by symmetry. Hops that looked far lower than the highest weren't climbed. No path was tried on which the atom stays behind in place of one of the sheet's, so a lower route may exist.", "lab_check": "The barriers are unchecked, as we found no measured one for a metal's passage through a known opening. Against related measurements, mostly on supported sheets or bulk crystals, r²SCAN+rVV10 missed two of our marks. Taking a top under the free atom's energy plus 0.3 eV as passable, it gave 4 of 5 reported outcomes (3 of them inferred with DFT's help), but not the only one that was blocked, Au at bilayer silica. For K on graphene it gave a binding 46% (0.46 eV) stronger, and a height just over 7% lower, than those on graphite, against marks of 25% and 7%. It met our marks on 6 bond lengths in graphene's holes (1.2% off on average; 4 are EXAFS fits of N-doped carbon powders) and on adatoms' sites and magnetism (5 of 6 right, but not Co's site).", "known_errors": "The search can miss a lower path or minimum. A second one, with other random starts and twice the effort, moved 5 of 58 random cases' barriers by over 0.1 eV: one down by 0.4 eV (53%), and four up by 8 to 14%. Another learned potential led DFT to a barrier over 0.1 eV lower in 2 of 27 (by 4 to 5%), and to such a deeper minimum in 1 of 28 (by 7% of its binding). Cells about twice as large moved 10 barriers by 0.05 eV on average (1.5% of their mean, but 45% of the smallest), and their binding energies by up to 7%, though the cases that depend most on the k-mesh weren't among them. In 4 cases VASP, on the same structures, differed by up to 0.02 eV in the barrier (at most 8%) and up to 0.13 eV in the binding energy (29% of that one).", "definitions": "A minimum counts if the guest has pulled none of the sheet's atoms from its place and lies within 3.9 Å of the defect's axis, or else only where no other was found. A landing is the lowest such one that an atom dropped from that side relaxed into, which can lie within the sheet, or at which the proposed paths stopped at over 0.5 Å from the middle on that side, if the way from there has the same top. A barrier is the path's top over that landing, so it leaves out the energy to get away again afterwards. The binding energy is the free atom's and the empty sheet's, less that of the deepest minimum that counts, which needn't lie on the path. A height is over the sheet's middle plane, as that lies about the atom. The solid metal is fcc Al.", "empty_sheet": {"cell": "B35N33", "unstrained_lattice_constant_A": 2.499, "faces_are_alike": true, "widest_straight_channel_radius_to_the_nuclei_A": 2.35, "buckling_A": 0.0, "cell_moment_muB": {"r²SCAN+rVV10": 0.0, "HSE06+rVV10": 0.0, "rev-vdW-DF2": 0.0, "RPBE": 0.0, "r²SCAN+rVV10 in VASP": 0.0}, "highest_filled_and_lowest_empty_level_from_the_upper_vacuum_eV": {"r²SCAN+rVV10": [-6.24, -2.05], "HSE06+rVV10": [-6.78, -1.82]}, "about": "This is the lowest form that was found from starts near the plain cut. One whose atoms have hopped to other sites could be lower.", "largest_move_as_the_opening_relaxed_A": 0.27}, "free_atom_moment_muB": {"r²SCAN+rVV10": 1.0, "HSE06+rVV10": 1.0, "rev-vdW-DF2": 1.0, "RPBE": 1.0, "r²SCAN+rVV10 in VASP": 1.0}, "energies": {"barrier_from_above_eV": {"r²SCAN+rVV10": 1.6, "HSE06+rVV10": 1.78, "rev-vdW-DF2": 2.01, "RPBE": 2.05, "r²SCAN+rVV10 in VASP": 1.58}, "binding_energy_eV": {"r²SCAN+rVV10": 1.37, "HSE06+rVV10": 1.29, "rev-vdW-DF2": 1.29, "RPBE": 0.92, "r²SCAN+rVV10 in VASP": 1.37}, "top_over_the_free_atom_eV": {"r²SCAN+rVV10": 0.23, "HSE06+rVV10": 0.49, "rev-vdW-DF2": 0.73, "RPBE": 1.13, "r²SCAN+rVV10 in VASP": 0.21}, "deepest_minimum_over_the_solid_metal_eV": {"r²SCAN+rVV10": 2.36}, "top_over_the_solid_metal_eV": {"r²SCAN+rVV10": 3.96}, "deepest_minimum_over_an_adatom_on_the_perfect_sheet_eV": {"r²SCAN+rVV10": -1.07, "HSE06+rVV10": -0.97, "rev-vdW-DF2": -0.97, "RPBE": -0.96}, "top_over_an_adatom_on_the_perfect_sheet_eV": {"r²SCAN+rVV10": 0.53, "HSE06+rVV10": 0.81, "rev-vdW-DF2": 1.05, "RPBE": 1.09}}, "agreement": {"barrier_from_above": "The 4 functionals span 0.45 eV (28% of r²SCAN+rVV10's value), and agree on the sign.", "binding_energy": "The 4 functionals span 0.45 eV (33% of r²SCAN+rVV10's value), and agree on the sign.", "top_over_the_free_atom": "The 4 functionals span 0.90 eV (391% of r²SCAN+rVV10's value), and agree on the sign."}, "rates": {"about": "log₁₀ of the passages a second of an atom at the upper landing, by Arrhenius's law with an assumed, and not calculated, attempt frequency of 10¹³ per second. It leaves out getting away on the far side, and the atom's leaving by easier ways.", "at_100_C": {"r²SCAN+rVV10": -8.6, "HSE06+rVV10": -11.0, "rev-vdW-DF2": -14.1, "RPBE": -14.7, "spread_in_decades": 6.1}, "at_400_C": {"r²SCAN+rVV10": 1.0, "HSE06+rVV10": -0.3, "rev-vdW-DF2": -2.0, "RPBE": -2.3, "spread_in_decades": 3.4}}, "landing_from_above": {"height_A": 1.73, "nearest_neighbours_A": {"N": [2.4], "B": [2.4, 2.4]}, "guest_hirshfeld_moment_muB": 0.2, "guest_bader_charge_e": 0.71, "largest_move_of_a_sheet_atom_A": 0.03, "cell_moment_muB": {"r²SCAN+rVV10": 1.0, "HSE06+rVV10": 1.0, "rev-vdW-DF2": 1.0, "RPBE": 1.0, "r²SCAN+rVV10 in VASP": 1.0}, "highest_filled_and_lowest_empty_level_from_the_upper_vacuum_eV": {"r²SCAN+rVV10": [-3.82, -2.89], "HSE06+rVV10": [-3.97, -2.73]}}, "top_of_the_path": {"height_A": 0.26, "nearest_neighbours_A": {"B": [2.29, 2.29, 2.44, 2.44]}, "guest_hirshfeld_moment_muB": 0.17, "guest_bader_charge_e": 1.58, "largest_move_of_a_sheet_atom_A": 0.44, "cell_moment_muB": {"r²SCAN+rVV10": 1.0, "HSE06+rVV10": 1.0, "rev-vdW-DF2": 1.0, "RPBE": 1.0, "r²SCAN+rVV10 in VASP": 1.0}, "highest_filled_and_lowest_empty_level_from_the_upper_vacuum_eV": {"r²SCAN+rVV10": [-3.41, -2.59], "HSE06+rVV10": [-3.6, -2.46]}, "energy_of_bending_the_sheet_alone_eV": 2.81}, "path": {"about": "From above to below, in r²SCAN+rVV10. Energies count from the landing from above, and the images' include the smearing's entropy.", "steps": [{"minimum_eV": 0.0, "height_A": 1.73, "nearest_neighbours_A": {"N": [2.4], "B": [2.4, 2.4]}}, {"hop": "climbed", "top_eV": 1.6, "images_height_A": [1.73, 1.5, 0.98, 0.26, -0.62, -1.29, -1.62, -1.73], "images_eV": [0.0, 0.12, 0.78, 1.6, 1.24, 0.27, 0.07, 0.0], "images_cell_moment_muB": [1.0, 1.0, 1.0, 1.0, 1.0, 1.0, 1.0, 1.0]}, {"minimum_eV": 0.0, "height_A": -1.73, "nearest_neighbours_A": {"N": [2.4], "B": [2.4, 2.4]}}], "crosses_this_far_from_the_axis_A": 0.2}, "structures": {"about": "Cartesian positions in Å, from r²SCAN+rVV10, of the guest and of 24 of the sheet's atoms about its way.", "cell": [[14.996, 0.0, 0.0], [-7.498, 12.987, 0.0], [0.0, 0.0, 14.0]], "empty": ["B -1.00 2.13 0.00", "B -2.47 4.30 0.00", "N -1.22 3.57 0.00", "B 1.34 -1.93 0.00", "N 2.48 -2.84 0.00", "B 2.34 -0.19 0.00", "N 3.70 -0.73 0.00", "B 1.00 2.13 0.00", "N 2.26 1.31 0.00", "B 0.00 4.34 0.00", "N 1.22 3.57 0.00", "B 3.76 -2.17 0.00", "B 3.61 2.09 0.00", "B 2.47 4.30 0.00", "B -4.96 -0.01 0.00", "N -3.70 -0.73 0.00", "B -3.76 -2.17 0.00", "N -2.48 -2.84 0.00", "B -2.34 -0.19 0.00", "B -3.61 2.09 0.00", "N -2.26 1.31 0.00", "B 0.00 -4.17 0.00", "B -1.34 -1.93 0.00", "N 0.00 -2.61 0.00"], "landing_from_above": ["Al -0.84 0.48 1.72", "B -0.98 2.14 -0.01", "B -2.46 4.30 -0.01", "N -1.21 3.59 0.00", "B 1.33 -1.94 -0.01", "N 2.48 -2.84 -0.01", "B 2.35 -0.18 -0.01", "N 3.70 -0.73 -0.01", "B 1.01 2.13 -0.01", "N 2.27 1.31 -0.01", "B 0.00 4.35 0.01", "N 1.22 3.58 0.02", "B 3.75 -2.17 0.00", "B 3.62 2.09 0.00", "B 2.47 4.30 0.02", "B -4.96 -0.02 -0.01", "N -3.72 -0.75 -0.01", "B -3.77 -2.18 0.01", "N -2.49 -2.84 0.01", "B -2.34 -0.22 -0.01", "B -3.62 2.09 -0.01", "N -2.26 1.30 -0.03", "B 0.00 -4.18 0.00", "B -1.34 -1.94 -0.01", "N 0.00 -2.62 -0.01"], "top_of_the_path": ["Al -0.20 0.11 0.28", "B -1.22 2.16 0.38", "B -2.49 4.32 0.13", "N -1.23 3.59 0.19", "B 1.32 -2.05 -0.03", "N 2.51 -2.85 0.05", "B 2.43 -0.12 -0.03", "N 3.72 -0.74 0.05", "B 1.14 2.07 -0.29", "N 2.41 1.34 -0.09", "B 0.00 4.30 -0.03", "N 1.21 3.53 -0.21", "B 3.78 -2.18 0.06", "B 3.69 2.11 -0.05", "B 2.47 4.28 -0.17", "B -4.98 0.00 0.13", "N -3.72 -0.73 0.19", "B -3.73 -2.15 -0.03", "N -2.46 -2.81 -0.21", "B -2.48 -0.03 0.38", "B -3.73 2.15 0.12", "N -2.47 1.42 0.21", "B 0.02 -4.25 -0.05", "B -1.22 -2.03 -0.29", "N 0.04 -2.75 -0.09"]}, "run_times": ["relaxation with r²SCAN+rVV10 in our DFT code (2 atoms): 4 s on 8 vCPUs (AMD EPYC).", "starting structures, relaxed by the learned potential PET-MAD-S 1.6 (68 atoms): 52 s on 4 vCPUs (AMD EPYC).", "r²SCAN+rVV10 relaxations in our DFT code, with searches for lower electronic states, 23 runs (68 to 69 atoms): 28 to 136 s each on 16 vCPUs (AMD EPYC).", "a search for resting places and paths, by the learned potential PET-MAD-S 1.6 (69 atoms): 202 s on 8 vCPUs (AMD EPYC).", "r²SCAN+rVV10 climbing elastic band in our DFT code, with a search for lower electronic states at its top (69 atoms): 722 s on 16 vCPUs (AMD EPYC).", "single points in our DFT code, with searches for lower electronic states, by r²SCAN+rVV10, rev-vdW-DF2, RPBE, 4 runs (1 to 69 atoms): 40 to 500 s each on 16 vCPUs (AMD EPYC).", "HSE06+rVV10 single point in our DFT code, started from r²SCAN+rVV10's, with searches for lower electronic states, 4 runs (1 to 69 atoms): 24 to 45 s each on one H200.", "single points in our DFT code, with searches for lower electronic states, by r²SCAN+rVV10 (68 atoms): 39 s on 16 vCPUs (AMD EPYC).", "r²SCAN+rVV10 relaxation of the solid metal in our DFT code (1 atoms): 8 s on 8 vCPUs (AMD EPYC)."]}